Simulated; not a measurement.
{"formula": "KLiRuCl6", "space_group": "P-31c", "property": "a calculation that gave no result", "of": {"calculation": "a Mössbauer calculation", "settings": {"element": "Ru"}}, "method": {"name": "a Mössbauer calculation, for the crystal as relaxed in r²SCAN+rVV10", "program": "dft"}, "notes": ["The remaining notes are on the crystal's structure and ground state.", "Without a U, the gap in r²SCAN+rVV10 of a compound with moments on an open d shell can be several times too narrow.", "r²SCAN+rVV10 can choose the wrong magnetic order, or give one to a crystal that really has none."], "caution": "The crystal's structure or ground state is in some doubt; see the notes after the results.", "structure": {"cell": {"a": 6.316, "c": 13.434}, "sites": [["K", "2b", 0, 0, 0], ["Li", "2c", "1/3", "2/3", 0.25], ["Ru", "2d", "2/3", "1/3", 0.25], ["Cl", "12i", 0.0205, 0.3787, 0.6491]], "relaxed_in": "r²SCAN+rVV10", "starting_structure": "a calculated one from the Alexandria database"}, "ground_state": {"method": "r²SCAN+rVV10", "program": "dft", "energy_above_hull_meV_per_atom": 48, "magnetic_order": "ferromagnetic", "kind_of_order_is_decided_in_this_method": false}, "notes_on_the_results": {"notes": ["The electrons settled in another state when they were calculated again.", "The remaining notes are on the crystal's structure and ground state.", "The magnetic order is undecided, since the lowest states are too close to rank with confidence.", "The ground state leaves out spin–orbit coupling, which is strong on Ru, and can change or remove the moments, and with them the order and any gap."]}, "run_times": {"this_calculation": ["r²SCAN+rVV10 single point with electric field gradients, 2 runs (18 atoms, 96 k-points, spin-polarised): 26 to 33 s each on 16 vCPUs (Intel Xeon)."]}}